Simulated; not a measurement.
{"material": "amorphous SiO₂/largely crystalline HfO₂ with an oxide layer of 75% Ba and 25% Ti", "family": "dipole layers between amorphous silica and largely crystalline hafnia", "design": {"dopant": "Ba", "codopant": "Ti", "share": 25}, "added_cations_1e14_per_cm2": {"Ba": 5.44, "Ti": 1.81}, "method": "Learned potentials made this structure. NEP89 quenched the two films, and PET-MAD relaxed them, and then, with every mass set to 25 u, melted the middle of the stack at 5000 K, held it at 3200 K for 4.5 ps, cooled it to 1400 K in 9 ps and then to 100 K, and relaxed it. r²SCAN at 500 eV (PAW, Γ point, dipole correction) then relaxed it for up to 12 steps, towards 0.12 eV/Å. Atoms tagged 0 stayed where the potentials put them, and those tagged 2 moved as one body. The undoped stacks' and crystalline oxides' values were calculated beforehand in the DFT code, with the same PAW files. A threshold shift is the vacuum step of a blank, which is the same stack with a layer of HfO₂, less this stack's.", "check_against_measurements": "This method missed its check: for six elements, differences between mean shifts were 0.32 V off, where 0.25 was allowed and predicting no change gives 0.44. That supports a large change's direction, and not its size. The other quantities are unchecked. No measured shift was compared for Ba. Measured with Ti alone, in other stacks: about +0.25 V for 1 nm of its oxide (Maeng et al., Applied Physics Letters 96, 082905, 2010).", "limits": "There is no silicon channel, gate metal or fixed charge, and the layer was put at the interface by hand. The potentials have no explicit long-range electrostatics. PET-MAD's energies favour large dipoles more than r²SCAN's do, so it probably exaggerates differences between layers. The slab's free faces can set its gap. The melt's height is fixed by an assumed volume for each oxide, which the added thickness mostly repeats.", "note": "This is one small glass. Its step scatters from glass to glass by 0.6 to 1.2 V, depending on the layer, so only the mean of many is a prediction. A state's shares are as the DFT code divides it among the atoms, and another division would give other shares.", "zero_of_the_shifts": "The blank only adds HfO₂ to HfO₂, which should shift nothing, yet its vacuum step lies 0.26 ± 0.05 V from that of the stack with no layer, for an unknown cause. So the zero of these shifts is unsure by about that much, and those from the blank were mostly more negative than the measured ones.", "threshold_shift_of_all_cells_V": {"mean": -1.033, "standard_error": 0.081, "cells": 127, "mean_from_the_stack_with_no_layer": -0.768}, "r2SCAN": {"vacuum_step_hafnia_less_silica_eV": 0.082, "slab_gap_eV": 3.808, "highest_filled_state_shares": {"Si": 0.0, "O": 0.94, "Hf": 0.06, "Ba": 0.0, "Ti": 0.0}, "lowest_empty_state_shares": {"Si": 0.02, "O": 0.26, "Hf": 0.08, "Ba": 0.02, "Ti": 0.62}, "threshold_shift_V": -1.455, "largest_force_left_eV_per_angstrom": 0.096, "dopants": {"Ba": {"effective_coordination_number": 5.54, "oxygen_bond_angstrom": 2.696, "share_of_its_oxygens_on_Si": 0.64, "share_of_its_oxygens_on_Hf": 0.39}, "Ti": {"effective_coordination_number": 4.01, "oxygen_bond_angstrom": 1.834, "share_of_its_oxygens_on_Si": 0.22, "share_of_its_oxygens_on_Hf": 0.56}}, "Si_O_Si_bridges": 44, "oxygens_on_one_Si": 9, "O_O_bonds": 0}, "structure_from_the_learned_potentials": {"cell_angstrom": [10.5, 10.5, 29.0], "elements": "Si Si Si O Si O Si O O O O Si Si Si Si O O Si O Si Si O O Si O Si O O Si O O Si O Si O Si Si O Si Si Si O O O O O O O O Si O O O O Si O O O O O O O O O O O O O O O O O O Hf Hf O O O O O O O O O Hf O O O O O O O O Hf O O O Hf O Hf O O Hf O Hf Hf Hf O O O Hf O O Hf Hf O O Hf O O Hf Hf O O O Hf Hf O O Hf Hf O Hf O O O O Hf Hf O O Hf O O O O Ba O Ba Ba Ba Ti Ti Ba O O O O Ba O O O", "tags": "101111000111011101011101101001101000010001110000010101001001000001010111211112112111222122212111221211221122222222112222112121111211212112121221111111111111111111", "positions_angstrom": [[2.822, 6.711, 11.258], [4.583, 10.281, 5.975], [5.589, 6.058, 11.025], [3.152, 0.556, 12.545], [0.167, 7.733, 11.724], [8.384, 3.862, 9.946], [7.96, 3.932, 8.361], [3.571, 0.845, 5.217], [2.392, 4.998, 7.479], [1.975, 2.944, 12.653], [5.954, 6.84, 9.601], [7.448, 4.924, 13.282], [2.43, 1.911, 5.734], [4.065, 0.65, 11.182], [4.413, 3.222, 10.186], [3.152, 0.72, 9.802], [4.439, 0.126, 7.578], [1.772, 3.911, 11.381], [9.932, 1.533, 7.234], [9.4, 4.951, 10.898], [8.57, 9.11, 13.732], [4.372, 6.937, 11.725], [4.771, 2.489, 8.756], [2.281, 1.579, 13.501], [5.172, 4.589, 10.522], [3.667, 1.329, 8.38], [3.002, 6.585, 9.648], [2.744, 3.464, 5.306], [8.448, 7.494, 6.532], [6.667, 6.022, 12.22], [5.099, 9.963, 11.177], [3.612, 7.319, 6.262], [2.357, 5.326, 11.939], [7.721, 10.218, 5.794], [0.664, 5.128, 5.613], [2.115, 6.365, 8.311], [6.062, 6.389, 8.001], [9.394, 9.71, 15.024], [2.249, 4.91, 5.854], [8.604, 1.15, 8.087], [9.87, 1.815, 5.63], [2.804, 3.494, 10.191], [10.157, 8.362, 10.283], [8.766, 6.202, 9.878], [9.361, 3.34, 5.292], [0.924, 1.578, 5.165], [7.606, 2.42, 7.902], [9.434, 7.773, 7.81], [8.337, 8.736, 5.492], [9.868, 7.156, 9.206], [4.711, 6.505, 7.14], [4.804, 2.122, 11.308], [7.852, 10.403, 7.406], [7.877, 10.051, 12.647], [9.651, 4.77, 6.036], [9.295, 4.494, 7.608], [0.645, 6.258, 8.902], [6.132, 10.405, 5.448], [3.072, 6.178, 5.206], [8.72, 4.525, 12.331], [4.128, 8.732, 5.676], [7.008, 7.414, 7.226], [8.808, 6.131, 5.702], [6.715, 4.896, 7.99], [2.352, 7.602, 7.272], [3.318, 9.964, 15.537], [8.712, 0.802, 5.05], [1.816, 7.885, 11.778], [2.51, 1.845, 7.361], [8.773, 0.778, 9.621], [6.645, 3.591, 13.59], [0.256, 3.917, 10.823], [8.575, 1.641, 23.876], [3.427, 6.847, 19.793], [8.105, 10.495, 19.718], [1.55, 8.462, 17.037], [1.767, 0.391, 18.708], [8.544, 3.392, 21.922], [0.875, 1.378, 16.554], [3.013, 1.989, 14.887], [0.89, 8.627, 23.95], [7.373, 7.288, 17.742], [7.283, 5.186, 19.554], [2.184, 5.475, 19.141], [4.699, 5.129, 22.406], [8.578, 8.633, 23.886], [8.542, 10.38, 21.93], [2.064, 8.5, 19.876], [5.819, 3.382, 22.11], [3.329, 1.634, 23.888], [8.548, 6.891, 21.92], [9.401, 3.352, 18.179], [0.574, 6.886, 22.121], [3.366, 3.41, 19.592], [4.093, 1.626, 20.25], [9.758, 5.13, 20.276], [3.33, 8.624, 23.876], [7.288, 6.882, 23.502], [9.727, 1.594, 20.309], [9.955, 5.137, 22.407], [0.895, 4.98, 16.581], [9.722, 8.612, 20.309], [7.283, 3.387, 23.502], [3.296, 6.863, 21.928], [8.37, 6.894, 19.681], [3.32, 10.248, 19.838], [9.955, 8.632, 22.419], [3.289, 10.386, 21.931], [3.29, 3.374, 21.922], [3.328, 5.12, 23.882], [9.955, 1.635, 22.414], [0.888, 1.635, 23.944], [0.885, 5.135, 23.94], [7.286, 10.384, 23.51], [5.869, 8.759, 18.287], [4.087, 7.349, 18.008], [0.567, 3.385, 22.124], [2.039, 10.38, 23.52], [6.139, 8.63, 23.934], [0.568, 10.382, 22.136], [8.224, 3.509, 19.903], [6.779, 6.839, 15.908], [6.134, 5.133, 23.932], [9.659, 10.369, 18.31], [8.575, 5.141, 23.873], [0.408, 4.962, 18.446], [2.928, 0.97, 16.796], [7.214, 1.834, 19.776], [5.672, 5.289, 16.083], [2.038, 6.877, 23.513], [0.47, 8.795, 18.704], [4.623, 8.673, 20.226], [4.698, 1.634, 22.412], [3.026, 7.195, 15.111], [6.136, 1.64, 23.935], [10.047, 6.929, 18.321], [6.921, 10.356, 18.085], [4.706, 8.628, 22.41], [0.147, 1.699, 18.543], [5.814, 10.384, 22.126], [7.201, 8.584, 19.92], [2.039, 3.381, 23.511], [5.82, 6.879, 22.111], [4.434, 5.067, 20.25], [4.137, 10.137, 17.991], [5.442, 8.349, 16.176], [4.934, 9.043, 13.636], [10.365, 6.174, 11.692], [8.569, 1.948, 12.025], [0.214, 7.0, 15.333], [3.3, 4.594, 15.596], [3.347, 8.292, 16.441], [10.22, 0.857, 15.158], [7.308, 9.294, 10.113], [7.474, 8.113, 14.345], [8.999, 2.005, 14.867], [9.908, 8.384, 12.976], [8.003, 5.604, 14.658], [7.03, 3.105, 16.112], [1.401, 3.126, 19.211], [3.689, 2.7, 17.669], [0.82, 0.902, 13.684]]}, "structure_after_r2SCAN": {"cell_angstrom": [10.5, 10.5, 29.0], "elements": "Si Si Si O Si O Si O O O O Si Si Si Si O O Si O Si Si O O Si O Si O O Si O O Si O Si O Si Si O Si Si Si O O O O O O O O Si O O O O Si O O O O O O O O O O O O O O O O O O Hf Hf O O O O O O O O O Hf O O O O O O O O Hf O O O Hf O Hf O O Hf O Hf Hf Hf O O O Hf O O Hf Hf O O Hf O O Hf Hf O O O Hf Hf O O Hf Hf O Hf O O O O Hf Hf O O Hf O O O O Ba O Ba Ba Ba Ti Ti Ba O O O O Ba O O O", "tags": "101111000111011101011101101001101000010001110000010101001001000001010111211112112111222122212111221211221122222222112222112121111211212112121221111111111111111111", "positions_angstrom": [[2.801, 6.681, 11.275], [4.583, 10.281, 5.975], [5.562, 6.026, 11.002], [3.019, 0.457, 12.432], [0.164, 7.738, 11.688], [8.354, 3.876, 9.943], [7.96, 3.932, 8.361], [3.571, 0.845, 5.217], [2.392, 4.998, 7.479], [1.884, 2.871, 12.555], [5.93, 6.832, 9.592], [7.406, 4.8, 13.176], [2.43, 1.911, 5.734], [3.987, 0.612, 11.124], [4.372, 3.207, 10.18], [3.085, 0.707, 9.751], [4.439, 0.126, 7.578], [1.738, 3.884, 11.314], [9.932, 1.533, 7.234], [9.399, 4.952, 10.873], [8.412, 9.0, 13.638], [4.358, 6.899, 11.725], [4.771, 2.489, 8.756], [2.109, 1.463, 13.36], [5.142, 4.568, 10.49], [3.667, 1.329, 8.38], [2.979, 6.579, 9.658], [2.744, 3.464, 5.306], [8.448, 7.494, 6.532], [6.668, 5.944, 12.157], [5.045, 9.948, 11.082], [3.612, 7.319, 6.262], [2.338, 5.278, 11.916], [7.721, 10.218, 5.794], [0.664, 5.128, 5.613], [2.115, 6.365, 8.311], [6.062, 6.389, 8.001], [9.205, 9.586, 14.94], [2.249, 4.91, 5.854], [8.604, 1.15, 8.087], [9.87, 1.815, 5.63], [2.771, 3.492, 10.123], [10.202, 8.369, 10.235], [8.759, 6.214, 9.865], [9.361, 3.34, 5.292], [0.924, 1.578, 5.165], [7.606, 2.42, 7.902], [9.434, 7.773, 7.81], [8.337, 8.736, 5.492], [9.88, 7.15, 9.197], [4.711, 6.505, 7.14], [4.697, 2.092, 11.304], [7.852, 10.403, 7.406], [7.707, 9.98, 12.593], [9.651, 4.77, 6.036], [9.295, 4.494, 7.608], [0.632, 6.237, 8.856], [6.132, 10.405, 5.448], [3.072, 6.178, 5.206], [8.772, 4.518, 12.325], [4.128, 8.732, 5.676], [7.008, 7.414, 7.226], [8.808, 6.131, 5.702], [6.715, 4.896, 7.99], [2.352, 7.602, 7.272], [2.999, 9.756, 15.339], [8.712, 0.802, 5.05], [1.81, 7.874, 11.781], [2.51, 1.845, 7.361], [8.77, 0.76, 9.611], [6.637, 3.428, 13.336], [0.24, 3.932, 10.723], [8.182, 1.385, 23.636], [3.068, 6.599, 19.54], [7.778, 10.225, 19.47], [1.202, 8.224, 16.785], [1.441, 0.144, 18.475], [8.152, 3.136, 21.682], [0.632, 1.248, 16.368], [2.826, 1.806, 14.763], [0.497, 8.371, 23.71], [7.028, 7.016, 17.542], [6.932, 4.91, 19.296], [1.868, 5.227, 18.811], [4.306, 4.873, 22.166], [8.185, 8.378, 23.646], [8.149, 10.125, 21.69], [1.702, 8.236, 19.624], [5.426, 3.127, 21.87], [2.936, 1.378, 23.648], [8.155, 6.636, 21.681], [9.058, 3.08, 17.935], [0.182, 6.63, 21.881], [3.012, 3.171, 19.404], [3.727, 1.372, 20.031], [9.392, 4.878, 20.03], [2.937, 8.369, 23.636], [6.896, 6.627, 23.262], [9.365, 1.344, 20.072], [9.562, 4.882, 22.168], [0.504, 4.683, 16.351], [9.348, 8.373, 20.053], [6.89, 3.131, 23.262], [2.902, 6.607, 21.688], [8.01, 6.627, 19.448], [2.967, 9.992, 19.617], [9.562, 8.376, 22.179], [2.896, 10.13, 21.692], [2.897, 3.118, 21.682], [2.935, 4.864, 23.642], [9.562, 1.379, 22.174], [0.495, 1.38, 23.705], [0.492, 4.879, 23.7], [6.893, 10.129, 23.27], [5.521, 8.525, 18.069], [3.734, 7.117, 17.747], [0.174, 3.129, 21.884], [1.646, 10.125, 23.28], [5.746, 8.374, 23.694], [0.175, 10.126, 21.896], [7.867, 3.231, 19.663], [6.494, 6.648, 15.701], [5.741, 4.878, 23.692], [9.344, 10.137, 18.066], [8.182, 4.886, 23.633], [0.056, 4.702, 18.221], [2.657, 0.756, 16.638], [6.864, 1.56, 19.524], [5.403, 5.086, 15.762], [1.645, 6.621, 23.273], [0.116, 8.537, 18.459], [4.256, 8.408, 19.984], [4.305, 1.378, 22.172], [2.666, 6.946, 14.877], [5.743, 1.384, 23.695], [9.707, 6.67, 18.08], [6.623, 10.078, 17.818], [4.313, 8.373, 22.17], [-0.18, 1.459, 18.335], [5.421, 10.128, 21.886], [6.835, 8.33, 19.689], [1.646, 3.125, 23.271], [5.428, 6.623, 21.872], [4.067, 4.829, 20.02], [3.851, 9.941, 17.798], [5.139, 8.136, 15.946], [4.842, 9.081, 13.564], [10.387, 6.173, 11.643], [8.529, 1.905, 11.98], [-0.149, 6.704, 15.13], [2.984, 4.401, 15.53], [2.981, 8.053, 16.183], [10.037, 0.73, 14.973], [7.273, 9.271, 10.085], [7.345, 7.946, 14.205], [8.804, 1.873, 14.702], [9.777, 8.353, 12.865], [7.858, 5.418, 14.611], [6.844, 2.968, 15.944], [1.048, 2.889, 19.024], [3.383, 2.484, 17.493], [0.622, 0.82, 13.471]]}, "run_times": ["melt and quench of 2 cells with the learned potential PET-MAD, 64 runs (162 atoms): 2,388 to 5,431 s each on 4 vCPUs (AMD EPYC, Intel Xeon).", "r²SCAN relaxation, 127 runs (162 atoms): 102 to 823 s each on 16 vCPUs (AMD EPYC, Intel Xeon).", "HSE06 single point, 4 runs (162 atoms): 502 to 1,070 s each on 16 vCPUs (AMD EPYC, Intel Xeon)."]}